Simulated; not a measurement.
{"formula": "Y4PtZn3", "space_group": "P4/mmm", "property": "orbital make-up of the electronic states", "method": {"name": "r²SCAN, with Löwdin's projections of the states", "program": "our DFT code", "known_error": "In our tests on 61 crystals, our DFT code and VASP agreed within 0.05 eV on a centre and 1 point on a share nine times in ten, but another choice of orbitals often changes a share by 10 to 60% of itself, and typically moves a centre by 0.1 eV, or by 0.3 for an early metal's d and 0.7 for a metal's p."}, "notes": ["Our DFT code projects the states on free atoms' orbitals, made orthogonal by Löwdin's method, and our own script averages over energy, so counts and shares are approximate.", "A shell's centre is the mean energy of the middle 80% of its filled states, over all its element's atoms, and its marks are the means around their 10% and 90% points. Its count includes its share of the bonds, so a formally empty shell has one too.", "In our tests against measurement (in arXiv:1505.05245 and arXiv:2007.11150), r²SCAN put the d states of Zn and Cd 1.6 to 3.2 eV too high.", "Energies are from the Fermi level, and states are counted down to −12 eV, or −17 for Y 4d and Zn 3d. A shell may have gaps between its marks, so its centre is a mean and needn't be a level. Weight in a distant band can pull a mark far out, and the centre too.", "Densities of states are of both spins, and are converged to about 5%, except beside narrow peaks and in dips. Those at the Fermi level are averaged over about 0.1 eV, so beside a steep edge they take in its tail.", "The rest of the states lies in shells that aren't named, such as most elements' outer s, or in no orbital, as between the atoms. Most metals' empty p shells aren't projected on, so their neighbours' counts and shares take in part of that weight.", "The d shell of Y is wide enough to take in part of the neighbours' states, so its weight in the filled states and at the Fermi level can be too high.", "These states are calculated without spin–orbit coupling, which would split Pt 5d."], "values": {"filled_shells": {"Y 4d": {"electrons_per_atom": 2.4, "centre_eV": -2.03, "lower_mark_eV": -4.7, "upper_mark_eV": -0.3}, "Pt 5d": {"electrons_per_atom": 9.0, "centre_eV": -3.47, "lower_mark_eV": -4.3, "upper_mark_eV": -2.4}, "Zn 3d": {"electrons_per_atom": 9.9, "centre_eV": -7.23, "lower_mark_eV": -7.3, "upper_mark_eV": -7.1}}, "states_at_the_fermi_level_per_eV_per_atom": 0.7, "mean_states_per_eV_per_atom_in_ranges_from_the_fermi_level": {"−1.5 to 0 eV": 0.63, "−0.3 to 0 eV": 0.64, "0 to 0.3 eV": 0.7, "0 to 1.5 eV": 0.66}, "shares_at_the_fermi_level_percent": {"Y 4d": 70, "Pt 5d": 3, "Zn 3d": 1, "the rest": 26}, "states_at_the_fermi_level_per_eV_per_atom_of_its_element": {"Y 4d": 0.98, "Pt 5d": 0.16, "Zn 3d": 0.018}}, "structure": {"cell": {"a": 3.555, "c": 14.056}, "sites": [["Y", "2g", 0, 0, 0.1186], ["Y", "2g", 0, 0, 0.3733], ["Pt", "1c", 0.5, 0.5, 0], ["Zn", "1d", 0.5, 0.5, 0.5], ["Zn", "2h", 0.5, 0.5, 0.25]], "relaxed_in": "r²SCAN", "starting_structure": "a calculated one from the Alexandria database"}, "ground_state": {"method": "r²SCAN", "program": "our DFT code", "energy_above_hull_meV_per_atom": 18, "magnetic_order": "none"}, "notes_on_the_results": {"notes": ["Within 1.5 eV of the Fermi level the density of states, per eV and atom and averaged over about 0.1 eV, is highest (1.04) at the upper end of that range. Within 1.5 eV of the Fermi level it is lowest (0.44) at +0.55 eV."]}, "run_times": {"this_property": ["Our DFT code, r²SCAN single point with density of states (8 atoms, 300 k-points, 1,805-point k-mesh for the density of states): 13 s on 16 vCPUs (AMD EPYC)."]}}